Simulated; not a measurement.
{"material": "amorphous Sn₅₉Zn₄₁ oxide", "nominal_atomic_percent": {"O": 61.39, "Sn": 22.78, "Zn": 15.83}, "how_its_cells_were_made": "The learned potential PET-MAD-S 1.6 cooled 6 melts of about 101 atoms (starting temperature 3300 to 3700 K) at 73 to 240 K/ps, with its pressure corrected to DFT's, to 45% of their starting temperature, and then to 300 K in a few ps. VASP, in r²SCAN+rVV10 without spin, then relaxed each glass's atoms and volume at 0 K. Springs kept the hot anions from pairing. So fast a quench leaves more disorder than a real glass has, and the composition may really crystallise or unmix.", "cell": "Number 5 of 6. One cell's values scatter about the glass's.", "atoms_in_the_cell": {"O": 62, "Sn": 23, "Zn": 16}, "structure": {"method": "A learned potential's quench, last relaxed in r²SCAN+rVV10 by our DFT code.", "cubic_cell_side_angstrom": 10.703, "positions_angstrom": {"O": [[9.29, 5.63, 0.44], [1.12, 9.92, 2.08], [1.75, 6.88, 1.27], [1.19, 5.81, 9.67], [2.93, 4.69, 2.22], [3.39, 4.66, 7.92], [4.73, 7.68, 0.81], [6.78, 8.11, 9.83], [6.93, 6.32, 2.15], [8.73, 3.49, 2.31], [6.96, 0.07, 10.03], [3.19, 1.75, 2.0], [1.04, 8.67, 10.25], [4.3, 6.7, 3.26], [2.42, 10.22, 6.39], [7.71, 1.61, 7.69], [8.25, 5.04, 8.51], [0.54, 3.81, 1.17], [7.13, 9.49, 1.59], [5.96, 6.29, 7.97], [10.56, 0.6, 7.52], [6.11, 9.8, 7.53], [0.58, 3.93, 3.95], [2.8, 8.78, 3.88], [3.17, 4.5, 5.06], [5.79, 3.79, 7.11], [8.45, 8.93, 4.1], [8.75, 9.23, 7.16], [5.72, 3.99, 2.25], [9.86, 1.55, 5.04], [1.93, 0.42, 9.27], [4.75, 10.42, 3.45], [9.5, 10.47, 9.9], [4.26, 2.29, 4.54], [5.81, 8.1, 5.5], [9.44, 0.59, 2.43], [9.7, 8.09, 1.8], [0.62, 5.43, 6.99], [9.13, 5.74, 3.65], [0.89, 8.19, 7.52], [6.4, 5.45, 4.92], [5.55, 2.69, 9.68], [6.49, 1.38, 1.79], [4.53, 10.59, 9.56], [3.94, 5.35, 10.55], [8.31, 2.24, 10.63], [7.06, 2.87, 4.37], [3.39, 7.78, 8.93], [3.26, 7.16, 6.35], [1.92, 2.43, 6.7], [3.58, 9.9, 1.01], [7.0, 0.49, 5.11], [2.7, 2.88, 10.02], [1.69, 1.35, 4.02], [0.94, 6.89, 4.53], [9.38, 7.58, 9.37], [8.85, 6.51, 6.16], [0.31, 9.73, 4.97], [4.41, 1.47, 7.33], [6.4, 5.09, 10.56], [8.9, 3.94, 6.17], [10.48, 3.02, 9.1]], "Sn": [[8.15, 2.06, 5.83], [10.63, 7.16, 0.25], [5.94, 1.04, 8.51], [0.92, 0.87, 5.83], [1.8, 8.46, 5.59], [7.28, 5.28, 6.7], [10.2, 9.54, 3.14], [5.64, 9.43, 0.26], [10.39, 5.4, 5.18], [5.13, 4.57, 8.99], [2.61, 3.17, 3.51], [8.15, 0.49, 0.94], [2.78, 10.63, 2.86], [3.85, 3.16, 6.42], [2.17, 4.49, 0.3], [5.81, 1.4, 3.65], [2.88, 8.18, 0.16], [7.33, 9.33, 5.79], [7.77, 6.38, 9.92], [0.43, 9.91, 8.83], [7.38, 4.65, 3.31], [5.04, 5.77, 1.56], [2.21, 6.36, 7.95]], "Zn": [[10.2, 4.88, 2.34], [5.07, 8.03, 7.54], [4.5, 5.96, 5.07], [9.73, 7.57, 7.41], [9.23, 1.54, 8.91], [7.97, 9.39, 8.91], [10.02, 4.45, 8.0], [4.76, 8.54, 3.95], [9.63, 3.58, 0.14], [3.23, 1.14, 0.06], [2.32, 6.63, 3.15], [7.85, 7.88, 2.6], [6.54, 3.03, 0.65], [3.36, 10.62, 7.97], [10.0, 2.33, 3.26], [1.52, 2.32, 8.62]]}}, "density": {"method": "The volume that VASP's r²SCAN+rVV10 gave after the learned potential's quench.", "known_error": "It was 4% from the measured density (root mean square) in 45 oxide glasses and dense films.", "g_per_cm3": 6.46}, "thermal_conductivity": {"method": "Calculated by the harmonic theory of Allen and Feldman, in r²SCAN+rVV10 without spin, by our plane-wave PAW DFT code. That relaxed the cell's atoms again at its volume, to 0.003 eV/Å, and found its force constants by perturbation theory, at 500 eV and Γ. They were interpolated to 4×4×4 wavevectors, with the long-ranged forces of the Born charges. A mode's diffusivity sums its couplings to the others by the heat flux, and we gave that sum's delta function a Gaussian's standard deviation of 1 meV, which is four spacings of the lower half of the modes. The modes have Bose–Einstein statistics, and the structure is frozen at every temperature. Anharmonicity, the long free paths of sound waves, any electrons' heat and a film's interfaces are left out.", "known_error": "It usually reads low, and it failed its check on films. For about 55 bulk oxide glasses at room temperature, it gave a median 0.8 of the measured value, and 0.65 to 1.1 for eight in ten. About a quarter of those were measured as diffusivities, which we multiplied by our own heat capacities. For 19 oxide and nitride films the median was 0.8 too, but that range was 0.5 to 1.6, and it predicted the changes between one laboratory's films no better than assuming none. In–Zn and In–Ga–Zn oxides read 0.45 to 0.75, and no oxide of Hf or Zr could be checked. Other temperatures are nearly unchecked, and the cold values can be much lower still, as Si₃N₄'s was at 100 K.", "at_300_k_w_per_m_k": 0.854, "along_x_y_and_z_at_300_k_w_per_m_k": [0.869, 0.811, 0.882], "by_temperature_w_per_m_k": {"100 K": 0.465, "150 K": 0.618, "200 K": 0.726, "250 K": 0.801, "300 K": 0.854, "400 K": 0.918, "500 K": 0.953, "600 K": 0.974}}, "dielectric_response": {"method": "Perturbation theory in r²SCAN+rVV10 by our DFT code, on a shifted 2×2×2 mesh, with the ions' part from the harmonic modes at Γ. One soft mode can dominate that part in a cell.", "known_error": "These weren't themselves checked against measurements. In 356 oxide cells both constants were a median 2% above those of a method in VASP, whose static constant erred by about 25% against measured oxides. That one was 1.6 to 1.8 times too high for five of nine films with much La or Zr, and only 0.4 to 0.6 of the four highest measured constants, those of Nb₂O₅, SrTa₂O₆, LaLuO₃ and a bismuth borate.", "electronic_dielectric_constant": 4.4, "static_dielectric_constant": 15.1, "mean_born_charges_e": {"O": -2.09, "Sn": 4.11, "Zn": 2.21}}, "notes_on_the_results": {"remarks": ["1 of the 6 melts showed Bragg peaks at first, and ended amorphous only when cooled again, faster."]}, "run_times": ["r²SCAN+rVV10 relaxation, perturbation theory with a field and Allen–Feldman sums in our DFT code (101 atoms): 755 s on 16 vCPUs (AMD EPYC)."]}